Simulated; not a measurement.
{"title": "A matched pair for the selective deposition of HfO₂: HfCl₄, with Si(nPr)(OMe)₃ as the inhibitor, on Mo(110) and on SiO₂", "precursor": "HfCl₄ [hafnium tetrachloride]", "inhibitor": "Si(nPr)(OMe)₃ [trimethoxy(propyl)silane]", "co-reactant": "H₂O [water]", "series": ["Selective deposition: HfCl₄ [hafnium tetrachloride], after Si(nPr)(OMe)₃ [trimethoxy(propyl)silane], on two surfaces. The first is each member in turn, and the second is amorphous SiO₂ with 4.1 OH per nm²", "Selective deposition: each precursor, after Si(nPr)(OMe)₃ [trimethoxy(propyl)silane], on two surfaces. The first is bare Mo(110), and the second is amorphous SiO₂ with 4.1 OH per nm²", "Selective deposition: HfCl₄ [hafnium tetrachloride], after each inhibitor, on two surfaces. The first is bare Mo(110), and the second is amorphous SiO₂ with 4.1 OH per nm²"], "method": "Plane-wave PAW DFT, on periodic slabs. Learned potentials quenched any glass and proposed the poses and paths, and r²SCAN+rVV10 refined the lowest, so it gives the structures, bond lengths and charges. The other functionals' energies are single points on those structures, with hybrids only where the slab has a gap. A lower pose or path may exist, and only a few sorts of first reaction were searched. On a layer those were up to three sorts at what is left of the surface, and one attack on the inhibitor.", "known_errors": "Such calculations failed our test of whether they predict a measured selectivity. A kinetic rule, which we fixed beforehand, turned their energies into a call of growth on one surface, on the other, or with no selectivity. It was right for 22 of 50 published cases (44%), where always saying “no selectivity” is right for 25. Of the 25 selective cases it got 6 and had 3 backwards, and it called 9 of the other 25 selective. Where all the functionals agreed it was right for 19 of 38. On 24 further cases it got 11, as does that same guess. This tests the slabs, the energies and that rule together, and says nothing of any one energy's accuracy. The simpler comparisons of rates that are given here weren't tested themselves, and neither they nor the methods' agreement should be read as a forecast of whether or where a film grows. Each surface is one small, ideal patch, which is taken to stay as it is. A rate is that of the most reactive site that was found, however scarce, so a face with few such sites can seem as reactive as one with many. Steps, grain boundaries, dirt, later reactions, the precursor's decomposition in the gas and the growth of nuclei are left out, so a ratio of first steps' rates isn't a film's selectivity. This method's transition states missed our check against measurements: r²SCAN+rVV10 put 18 of 19, mostly of small molecules on silicon and metals, lower against the gas than experiments do, and was off by 0.38 eV on average (76% of their mean size, or 3.7 decades in a rate at 250 °C), and rev-vdW-DF2 by 0.30 eV (59%). A second check judged r²SCAN+rVV10's mean errors by pass marks that we fixed beforehand. Its measurements are mostly of small molecules, and its desorptions mostly of weakly bound ones, near 200 K. The 55 free-energy barriers to desorption from metals were 22% off, mostly too high, which passes, but is no better than guessing one value for all (rev-vdW-DF2 was 30% off, mostly too low, and misses). Without Au and Ag r²SCAN+rVV10's error is 32%, which would miss. The 31 on bare oxides and graphite were 18% off, which passes (rev-vdW-DF2 was 29% off, and misses). The 20 prefactors of desorption were 1.5 decades off, mostly too high, which only just passes, but is no better than guessing one value for all. The 16 free-energy barriers to a first reaction on metals were 26% off, mostly too low, which misses (rev-vdW-DF2 was 26% off, mostly too low, and misses). The 14 free-energy barriers to a layer's decomposition on metals were 51% off, mostly too high, which misses, and is no better than guessing one value for all (rev-vdW-DF2 was 50% off, and misses). The worst was four times too high, in a perfect layer that left its fragments no free site, and 3 more layers gave no value. The 10 chances that a precursor reacts at a collision were 4.2 decades off, too high in 8, which misses, and is no better than guessing one value for all (rev-vdW-DF2 was 4.0 decades off, too high in 8, and misses). About half of those references are our estimates from the dose that saturates a face, whereas the calculation is for its best site. The 12 chances that H₂ or CH₄ reacts at a collision with a metal were 1.6 decades off, too high in 12, which passes (rev-vdW-DF2 was 1.0 decades off, too high in 10, and passes). The 43 full layers' densities were 27% off, which misses. On metals the outcome was right for 42 of 43 molecules that react on heating, and 18 of 27 that leave whole, which misses. Another 5 of its slowest cases hadn't ended. No rate was checked for a precursor of Mo, Ru or Hf, on a native oxide, or for any precursor on a layer. The SiO₂ slab isn't in its lowest form. The values here count from the slab as it was prepared, unless they say otherwise.", "definitions": "Energies are electronic ones, in eV, with no zero-point term. A binding energy, a top and a reaction energy count from the surface and the molecule apart, and are negative where they lie lower. A reaction's top is its highest saddle, or what stands in for one, and its products may lie higher still. Its barrier is that top above the whole molecule's bound state, as it's given. No barrier was searched between that state and the gas or a path's start, so the desorption barrier is taken as the binding's size. A reaction's values are those of the site where its path was followed, and its product may lie lower at another. A table of the fastest reaction's rates takes each method's own fastest at each temperature. But on a layer each reaction's way in from the gas was followed too, and gives the top where it's the harder step. A layer's loss counts from the intact layer, with any co-reactant apart. It's that of one of the better-held molecules, so a weaker one may go sooner, and the last ones later. A method that has no value for it is given r²SCAN+rVV10's in the fates. Those and the uptakes are a freshly dosed layer's, before any co-reactant. A star marks what is bound to the surface, and ·H a molecule or ligand that has taken up a hydrogen.", "rates": {"about": "Rates are by transition-state theory, from each named method's energies on r²SCAN+rVV10's structures, with a value for each temperature. The spread is the range of the methods' logarithms. rev-vdW-DF2 and optB88-vdW are close kin, so their agreement shows little. Gases are ideal, with their translation, rigid rotation, symmetry number and spin. Calculated vibrations are r²SCAN+rVV10's harmonic ones, of the whole molecule and of the surface's light atoms that it engages. A small imaginary one counts as real, and any under 50 cm⁻¹ is raised to that. Vibrations from the clean face are r²SCAN+rVV10's harmonic ones for the same sort of state without the inhibitor, so they leave out any entropy that crowding takes. Estimated vibrations come from a rule of ours, which turns a gas's rigid motions into soft vibrations and is fitted to calculated ones, so their prefactors are only typical ones. On 919 calculated states, most of them outside that fit, it misses the free energy's thermal part by 12% on average (about 13-fold in a rate at 280 °C), and by far more with bulky ligands, so it's shifted to match a like calculated state where there is one. Every site is taken to cover 0.2 nm², to match the calculated one, to ignore its neighbours and to trap each molecule that strikes it while it's empty. Desorption follows from that by detailed balance. “At once” marks a constant over kT/h, about 10¹³ s⁻¹, where this theory fails and no spread is given. A reaction's rate is how fast an unreacted site is converted for good, if that were its only reaction. A product can fall back until its by-product leaves, or until a further step uses it up, which is assumed to take a second. Only the time that a site spends unreacted is counted, so a rate can exceed that step's. A layer's group that leaves as a molecule counts as lost only once it's in the gas. An H atom that splits off an arriving molecule on a metal is assumed not to return. The rate includes the wait for a molecule, so it can't exceed the collisions, and methods that all reach that limit may still differ on the barrier. Tunnelling, other conformers and a weakly bound molecule's free gliding are left out, so the spread isn't the whole error. These are single steps on an ideal face, and not rates of growth.", "celsius": [150, 250, 350], "pressures_Pa": {"precursor": 10, "inhibitor": 100, "co-reactant": 100}}, "surfaces": {"Mo(110)": {"is": "bare Mo(110)", "work_function_eV": {"r²SCAN+rVV10": 4.74}}, "SiO₂": {"is": "amorphous SiO₂ with 4.1 OH per nm²", "note": "This is one patch of 1.5 nm² of one glass, whose sites differ from each other and from other patches'. It has strained small rings, and hollows about 5 Å deep.", "slab's_band_edges_from_the_vacuum_eV": {"r²SCAN+rVV10": {"highest_filled": -8.15, "lowest_empty": -1.93}, "HSE06-D3(BJ)": {"highest_filled": -9.09, "lowest_empty": -1.75}}}}, "precursor_on_the_clean_surfaces": {"Mo(110)": {"cell": "1.12 nm², 64 atoms before the gas, 3×3 k-points and 510 eV", "whole_molecule": {"held_by": "4 bonds between its Hf and the face's Mo and 6 bonds between its Cl and the face's Mo", "shortest_distances_Å": {"its Hf to the face's Mo": 2.73, "its Cl to the face's Mo": 2.55}, "its_most_stretched_bond": "Hf–Cl, by 17%", "bader_charge_of_the_bound_molecule_e": -1.01, "binding_energy_eV": {"r²SCAN+rVV10": -3.23, "rev-vdW-DF2": -2.88, "optB88-vdW": -2.82, "spread": "0.41 eV (13%)"}, "vibrations": "calculated", "desorption": {"log10_prefactor_per_second_at_250_C": 17.1, "log10_rate_constant_per_second": {"r²SCAN+rVV10": [-20.1, -13.0, -8.2], "rev-vdW-DF2": [-15.9, -9.6, -5.3], "optB88-vdW": [-15.2, -9.0, -4.9], "spread": [4.9, 4.0, 3.3]}}}, "fastest_reaction_by_r²SCAN+rVV10_at_250_C": {"equation": "HfCl₄ → HfCl₃* + Cl*", "doubts": ["Some of these results are doubtful; see the notes after them."], "sort": "scission of its Hf–Cl bond", "lengths_at_its_top_Å": {"Hf–Cl, parting": 3.17}, "bader_charge_of_the_gas's_atoms_at_its_end_e": -1.1, "reaction_energy_eV": {"r²SCAN+rVV10": -3.18, "rev-vdW-DF2": -2.85, "optB88-vdW": -2.76, "spread": "0.42 eV (13%)"}, "vibrations": "calculated and estimated", "log10_prefactor_per_second_at_250_C": 13.1, "notes_on_the_results": {"doubts": ["By r²SCAN+rVV10 at 250 °C its product mostly falls back, so its rate rests on the assumed further step, and would be higher if that is quicker, as when its parts move apart on the metal or one of them desorbs.", "Its product is only a shoulder just past the saddle, and no settled form of it was found.", "Its top has no imaginary vibration among the atoms that were moved, so it's very flat, or needs more of the face to move."]}}}, "SiO₂": {"whole_molecule": {"held_by": "2 bonds between its Hf and the face's O and 2 hydrogen bonds between its Cl and the face's H", "shortest_distances_Å": {"its Hf to the face's O": 2.32, "its Cl to the face's H": 2.36}, "its_most_stretched_bond": "Hf–Cl, by 6%", "bader_charge_of_the_bound_molecule_e": -0.04, "binding_energy_eV": {"r²SCAN+rVV10": -1.32, "rev-vdW-DF2": -1.03, "optB88-vdW": -1.28, "HSE06-D3(BJ)": -1.36, "ωB97M-V": -1.44, "spread": "0.41 eV (31%)"}, "vibrations": "calculated", "desorption": {"log10_prefactor_per_second_at_250_C": 17.4, "log10_rate_constant_per_second": {"r²SCAN+rVV10": [3.0, 5.7, 7.6], "rev-vdW-DF2": [6.4, 8.5, 9.9], "optB88-vdW": [3.5, 6.2, 8.0], "HSE06-D3(BJ)": [2.5, 5.4, 7.3], "ωB97M-V": [1.6, 4.6, 6.7], "spread": [4.8, 3.9, 3.2]}}}, "fastest_reaction_by_r²SCAN+rVV10_at_250_C": {"equation": "O–H* + HfCl₄ → O–HfCl₃* + HCl", "sort": "exchange of its Cl with the face's O–H", "lengths_at_its_top_Å": {"O–H, parting": 1.39, "H–Cl, forming": 1.43, "Hf–O, forming": 2.1}, "reaction_energy_with_the_by_product_in_the_gas_eV": {"r²SCAN+rVV10": -0.56, "rev-vdW-DF2": -0.43, "optB88-vdW": -0.59, "HSE06-D3(BJ)": -0.66, "ωB97M-V": -0.67, "spread": "0.24 eV (43%)"}, "desorption_barrier_of_the_by_product_eV": {"r²SCAN+rVV10": 0.5, "rev-vdW-DF2": 0.4, "optB88-vdW": 0.49, "HSE06-D3(BJ)": 0.43, "ωB97M-V": 0.49, "spread": "0.10 eV (20%)"}, "vibrations": "calculated", "log10_prefactor_per_second_at_250_C": 12.5}}}, "inhibitor_on_the_clean_surfaces": {"Mo(110)": {"cell": "1.12 nm², 64 atoms before the gas, 3×3 k-points and 540 eV", "doubts": ["Some of these results are doubtful; see the notes after them."], "whole_molecule": {"held_by": "2 bonds between its Si and the face's Mo and 4 bonds between its O and the face's Mo", "shortest_distances_Å": {"its Si to the face's Mo": 2.6, "its O to the face's Mo": 2.15}, "its_most_stretched_bond": "Si–O, by 22%", "bader_charge_of_the_bound_molecule_e": -0.93, "binding_energy_eV": {"r²SCAN+rVV10": -2.03, "rev-vdW-DF2": -1.76, "optB88-vdW": -1.78, "spread": "0.27 eV (13%)"}, "vibrations": "calculated", "desorption": {"log10_prefactor_per_second_at_250_C": 21.5, "log10_rate_constant_per_second": {"r²SCAN+rVV10": [-2.1, 2.4, 5.5], "rev-vdW-DF2": [1.1, 5.0, 7.6], "optB88-vdW": [0.9, 4.8, 7.5], "spread": [3.2, 2.6, 2.1]}}}, "fastest_reaction_by_r²SCAN+rVV10_at_250_C": {"equation": "Si(nPr)(OMe)₃ → Si(nPr)(OMe)₂* + OMe*", "doubts": ["Some of these results are doubtful; see the notes after them."], "sort": "scission of its Si–OMe bond", "lengths_at_its_top_Å": {"Si–O, parting": 2.57}, "bader_charge_of_the_gas's_atoms_at_its_end_e": -1.19, "reaction_energy_eV": {"r²SCAN+rVV10": -3.01, "rev-vdW-DF2": -2.73, "optB88-vdW": -2.78, "spread": "0.28 eV (9%)"}, "vibrations": "calculated", "notes_on_the_results": {"doubts": ["Another proposed path, which might be lower, came to nothing in DFT.", "Its reaction energy is that of a lower form of the product, to which no way was calculated."]}}, "other_reactions": [{"equation": "Si(nPr)(OMe)₃ → SiC₅H₁₃O₂* + CH₂O* + H*, in which further bonds part too", "doubts": ["Some of these results are doubtful; see the notes after them."], "r²SCAN+rVV10": {"reaction_energy_eV": -3.41}, "notes_on_the_results": {"doubts": ["Bonds other than its own changed too, and the energies include that.", "Its reaction energy is that of a lower form of the product, to which no way was calculated."]}}], "notes_on_the_results": {"doubts": ["The bound molecule has a bond far longer than in the gas (Si–O, by 22%), so it's only loosely called whole."]}}, "SiO₂": {"whole_molecule": {"held_by": "2 hydrogen bonds between its O and the face's H", "shortest_distances_Å": {"its O to the face's H": 1.68}, "bader_charge_of_the_bound_molecule_e": 0.07, "binding_energy_eV": {"r²SCAN+rVV10": -1.42, "rev-vdW-DF2": -1.36, "optB88-vdW": -1.7, "HSE06-D3(BJ)": -1.54, "ωB97M-V": -1.47, "spread": "0.34 eV (24%)"}, "vibrations": "calculated", "desorption": {"log10_prefactor_per_second_at_250_C": 20.5, "log10_rate_constant_per_second": {"r²SCAN+rVV10": [4.8, 7.8, 9.9], "rev-vdW-DF2": [5.6, 8.5, 10.4], "optB88-vdW": [1.5, 5.2, 7.6], "HSE06-D3(BJ)": [3.4, 6.7, 8.9], "ωB97M-V": [4.3, 7.4, 9.5], "spread": [4.1, 3.3, 2.8]}}}, "fastest_reaction_by_r²SCAN+rVV10_at_250_C": {"equation": "O–H* + Si(nPr)(OMe)₃ → O–Si(nPr)(OMe)₂* + MeOH", "sort": "exchange of its OMe with the face's O–H", "lengths_at_its_top_Å": {"O–H, parting": 1.36, "Si–O, parting": 1.78, "H–O, forming": 1.08, "Si–O, forming": 2.09}, "reaction_energy_with_the_by_product_in_the_gas_eV": {"r²SCAN+rVV10": -0.9, "rev-vdW-DF2": -0.85, "optB88-vdW": -1.02, "HSE06-D3(BJ)": -1.0, "ωB97M-V": -0.91, "spread": "0.17 eV (19%)"}, "desorption_barrier_of_the_by_product_eV": {"r²SCAN+rVV10": 0.4, "rev-vdW-DF2": 0.32, "optB88-vdW": 0.43, "HSE06-D3(BJ)": 0.33, "ωB97M-V": 0.39, "spread": "0.11 eV (27%)"}, "vibrations": "calculated", "log10_prefactor_per_second_at_250_C": 12.0}}}, "inhibitor_layers": {"Mo(110)": {"form": "a layer of SiC₅H₁₃O₂ and CH₂O from Si(nPr)(OMe)₃, held by Si–Mo and O–Mo bonds (Si(nPr)(OMe)₃ → SiC₅H₁₃O₂* + CH₂O* + ½ H₂)", "doubts": ["Some of these results are doubtful; see the notes after them."], "molecules_in_the_cell": 3, "molecules_per_nm2": 2.0, "height_Å": 6.0, "bonds_to_the_face_of_its_largest_fragment": {"Si–Mo": {"for_each_molecule": 1.0, "mean_Å": 2.5}, "O–Mo": {"for_each_molecule": 1.7, "mean_Å": 2.25}}, "share_of_the_face_hidden_from_above": 0.97, "widest_opening_from_above_Å": 0.8, "widest_opening_with_one_missing_Å": 4.0, "energy_of_adding_the_first_eV": {"r²SCAN+rVV10": -2.9, "rev-vdW-DF2": -2.66, "optB88-vdW": -2.62, "spread": "0.28 eV (10%)"}, "loss_by_heat": {"equation": "C₅H₁₃O₂Si* → C₃H₇* + C₂H₆O₂Si*", "doubts": ["Some of these results are doubtful; see the notes after them."], "reaction_energy_eV": {"r²SCAN+rVV10": 0.28, "rev-vdW-DF2": 0.32, "optB88-vdW": 0.47, "spread": "0.19 eV (68%)"}, "vibrations": "calculated and estimated", "log10_rate_of_crossing_its_top_per_molecule_per_second": {"r²SCAN+rVV10": [3.3, 5.1, 6.4], "rev-vdW-DF2": [3.5, 5.3, 6.6], "optB88-vdW": [2.2, 4.3, 5.7], "spread": [1.3, 1.0, 0.9]}, "notes_on_the_results": {"doubts": ["By r²SCAN+rVV10 at 250 °C its product mostly falls back, so its rate of crossing is an upper limit on its decomposing by this path.", "A stretch of its way has no located saddle, and a higher one may lie there.", "In C₅H₁₃O₂Si* → C₃H₇* + C₂H₆O₂Si* nothing was followed to the gas. Its products lie where the path ended, which may be far above their lowest places. So the molecule may decompose nearly as fast as it crosses that top.", "Its molecules also rest on the face by a fully bonded N, O or S. Scissions at that atom weren't searched, so the layer may go far sooner than this."]}}, "loss_by_H₂O": {"equation": "C₅H₁₃O₂Si* + H₂O → C₅H₁₄O₂Si + OH*", "doubts": ["Some of these results are doubtful; see the notes after them."], "reaction_energy_with_the_by_product_in_the_gas_eV": {"r²SCAN+rVV10": 0.65, "rev-vdW-DF2": 0.54, "optB88-vdW": 0.68, "spread": "0.14 eV (22%)"}, "vibrations": "calculated", "log10_rate_per_molecule_per_second": {"r²SCAN+rVV10": [-9.4, -4.2, -1.3], "rev-vdW-DF2": [-7.2, -3.2, -0.6], "optB88-vdW": [-7.1, -2.9, -0.2], "spread": [2.3, 1.3, 1.1]}, "notes_on_the_results": {"doubts": ["Its path passes through a minimum at -2.00 eV in r²SCAN+rVV10, and its rate includes the wait there, with another state's vibrations standing in for that minimum's.", "The layer is crowded, in that its weakest molecule gains 1.0 eV less than a lone one in r²SCAN+rVV10. Any one molecule's loss can relieve that, so a fast loss may only thin the layer.", "At the end of the path of C₅H₁₃O₂Si* + H₂O → C₅H₁₄O₂Si + OH*, what should leave has one of its H atoms on the metal. So that state isn't the equation's products, and no energy is given for those on the surface."]}}, "notes_on_the_results": {"doubts": ["A lone molecule's first product reacted further as DFT relaxed it, and the layer is of what it became. In a crowded layer that might not happen.", "The program warned of the cell with 4 molecules (density in vacuum)."]}}, "SiO₂": {"form": "a layer of SiC₅H₁₃O₂ from Si(nPr)(OMe)₃, held by Si–O bonds, in place of some of the face's H (Si(nPr)(OMe)₃ + H* → SiC₅H₁₃O₂* + CH₄O)", "molecules_in_the_cell": 4, "molecules_per_nm2": 2.8, "height_Å": 4.7, "bonds_to_the_face": {"Si–O": {"for_each_molecule": 1.0, "mean_Å": 1.64}}, "hydrogen_bonds": {"the face's O–H to its O": {"for_each_molecule": 0.2, "mean_Å": 1.66}}, "share_of_the_face_hidden_from_above": 0.97, "widest_opening_from_above_Å": 0.7, "widest_opening_with_one_missing_Å": 4.2, "face's_protons_left_in_the_cell": {"O–H": 2}, "energy_of_adding_the_first_eV": {"r²SCAN+rVV10": -0.97, "rev-vdW-DF2": -0.94, "optB88-vdW": -1.12, "HSE06-D3(BJ)": -1.1, "ωB97M-V": -1.0, "spread": "0.18 eV (19%)"}, "loss_by_heat": {"equation": "C₅H₁₃O₂Si* + H* → C₃H₈ + C₂H₆O₂Si*", "doubts": ["The step C₅H₁₃O₂Si* + H* → C₃H₈ + C₂H₆O₂Si* uses up a cell's 2 remaining acidic H, so by itself it can take at most 2 of its 4 molecules, and only thins the layer.", "Some of these results are doubtful; see the notes after them."], "reaction_energy_with_the_by_product_in_the_gas_eV": {"r²SCAN+rVV10": -0.63, "rev-vdW-DF2": -0.66, "optB88-vdW": -0.49, "HSE06-D3(BJ)": -0.66, "ωB97M-V": -0.55, "spread": "0.17 eV (27%)"}, "vibrations": "calculated", "log10_rate_per_molecule_per_second": {"r²SCAN+rVV10": [-17.2, -11.5, -7.6], "rev-vdW-DF2": [-16.5, -10.9, -7.1], "optB88-vdW": [-17.7, -11.9, -8.0], "HSE06-D3(BJ)": [-17.9, -12.1, -8.1], "ωB97M-V": [-19.4, -13.3, -9.1], "spread": [2.9, 2.4, 2.0]}, "notes_on_the_results": {"doubts": ["A stretch of its way has no located saddle, and a higher one may lie there.", "The step C₅H₁₃O₃Si* + H* → C₅H₁₄O₃Si uses up a cell's 2 remaining acidic H, so by itself it can take at most 2 of its 4 molecules, and only thins the layer.", "The layer is crowded, in that its weakest molecule gains 0.3 eV less than a lone one in r²SCAN+rVV10. Any one molecule's loss can relieve that, so a fast loss may only thin the layer."]}}, "loss_by_H₂O": {"equation": "C₅H₁₃O₂Si* + H₂O → C₅H₁₄O₃Si + H*", "doubts": ["Some of these results are doubtful; see the notes after them."], "reaction_energy_with_the_by_product_in_the_gas_eV": {"r²SCAN+rVV10": 1.01, "rev-vdW-DF2": 0.88, "optB88-vdW": 1.29, "HSE06-D3(BJ)": 1.08, "ωB97M-V": 1.17, "spread": "0.41 eV (41%)"}, "vibrations": "calculated", "log10_rate_per_molecule_per_second": {"r²SCAN+rVV10": [-9.8, -7.7, -6.3], "rev-vdW-DF2": [-10.0, -7.9, -6.5], "optB88-vdW": [-10.1, -8.0, -6.5], "HSE06-D3(BJ)": [-11.5, -9.1, -7.5], "ωB97M-V": [-11.2, -8.8, -7.3], "spread": [1.7, 1.4, 1.2]}, "notes_on_the_results": {"doubts": ["The layer is crowded, in that its weakest molecule gains 0.3 eV less than a lone one in r²SCAN+rVV10. Any one molecule's loss can relieve that, so a fast loss may only thin the layer."]}}, "notes_on_the_results": {"doubts": ["By r²SCAN+rVV10 this form wouldn't be taken up in 100 s at 100 Pa and then stay for a second, between 100 and 300 °C, so the layer may not form."]}}}, "precursor_on_a_full_layer": {"Mo(110)": {"note": "These take the layer as given, though r²SCAN+rVV10 doesn't show it to stay at 150 or 250 or 350 °C.", "cell": "1.54 nm², with 163 atoms in the slab and its layer, 2×2 k-points and a cutoff of 540 eV", "not_searched": ["The products of scission of its Hf–Cl bond didn't keep their bonds as DFT relaxed them."], "whole_molecule": {"held_by": "no bond or hydrogen bond, going by distances", "shortest_distances_Å": {"its Cl to an inhibitor's H": 2.69}, "height_of_its_Hf_above_the_undisturbed_layer's_highest_heavy_atom_Å": 1.4, "bader_charge_of_the_bound_molecule_e": -0.02, "binding_energy_eV": {"r²SCAN+rVV10": -0.49, "rev-vdW-DF2": -0.43, "optB88-vdW": -0.62, "spread": "0.19 eV (39%)"}, "vibrations": "estimated", "desorption": {"log10_prefactor_per_second_at_250_C": 16.5, "log10_rate_constant_per_second": {"r²SCAN+rVV10": [11.9, 12.8, "at once"], "rev-vdW-DF2": [12.7, "at once", "at once"], "optB88-vdW": [10.4, 11.6, 12.3], "spread": [2.3, null, null]}}}, "other_reactions": [{"equation": "[CH₂O]* + HfCl₄ → Cl* + [CH₂O]HfCl₃*, where the inhibitor's group is in square brackets", "r²SCAN+rVV10": {"reaction_energy_eV": -0.86}, "notes_on_the_results": {"doubts": ["At 250 °C its product mostly falls back."]}}], "notes_on_the_results": {"doubts": ["The whole precursor binds more strongly once it has entered between the inhibitors, which is listed as a reaction."]}}, "SiO₂": {"note": "These take the layer as given, though r²SCAN+rVV10 doesn't show it to stay at 150 or 250 or 350 °C.", "whole_molecule": {"held_by": "bonding of its Hf to an inhibitor's O", "shortest_distances_Å": {"its Hf to an inhibitor's O": 2.26}, "height_of_its_Hf_above_the_undisturbed_layer's_highest_heavy_atom_Å": 0.4, "bader_charge_of_the_bound_molecule_e": -0.06, "binding_energy_eV": {"r²SCAN+rVV10": -0.94, "rev-vdW-DF2": -0.78, "optB88-vdW": -1.01, "HSE06-D3(BJ)": -0.94, "ωB97M-V": -1.05, "spread": "0.27 eV (29%)"}, "vibrations": "estimated", "desorption": {"log10_prefactor_per_second_at_250_C": 19.0, "log10_rate_constant_per_second": {"r²SCAN+rVV10": [7.6, 9.8, 11.3], "rev-vdW-DF2": [9.6, 11.4, 12.6], "optB88-vdW": [6.9, 9.2, 10.8], "HSE06-D3(BJ)": [7.7, 9.9, 11.4], "ωB97M-V": [6.3, 8.8, 10.4], "spread": [3.3, 2.6, 2.2]}}}, "fastest_reaction_by_r²SCAN+rVV10_at_250_C": {"equation": "O–H* + HfCl₄ → O–HfCl₃* + HCl", "doubts": ["Some of these results are doubtful; see the notes after them."], "sort": "exchange of its Cl with the face's O–H", "lengths_at_its_top_Å": {"O–H, parting": 1.07, "H–Cl, forming": 1.7, "Hf–O, forming": 2.22}, "reaction_energy_with_the_by_product_in_the_gas_eV": {"r²SCAN+rVV10": 0.27, "rev-vdW-DF2": 0.54, "optB88-vdW": 0.38, "HSE06-D3(BJ)": 0.27, "ωB97M-V": -0.01, "spread": "0.55 eV (204%)"}, "desorption_barrier_of_the_by_product_eV": {"r²SCAN+rVV10": 0.41, "rev-vdW-DF2": 0.32, "optB88-vdW": 0.44, "HSE06-D3(BJ)": 0.35, "ωB97M-V": 0.37, "spread": "0.12 eV (29%)"}, "vibrations": "calculated and from the clean face and estimated", "log10_prefactor_per_second_at_250_C": 13.1, "notes_on_the_results": {"doubts": ["Its saddle wasn't followed down to the reactants and the products."]}}, "other_reactions": [{"equation": "O–[C₅H₁₃O₂Si]* + HfCl₄ → O–HfCl₃* + [C₅H₁₃O₂Si]Cl, where the inhibitor's group is in square brackets", "doubts": ["Some of these results are doubtful; see the notes after them."], "r²SCAN+rVV10": {"reaction_energy_with_the_by_product_in_the_gas_eV": -0.13}, "notes_on_the_results": {"doubts": ["In the learned potential its products didn't keep the equation's bonds while they lay together on the surface, so only their energy apart is given.", "Other bonds changed too, or an inhibitor was pushed up, and the energies include that."]}}]}}, "precursor_on_a_layer_with_one_molecule_missing": {"Mo(110)": {"note": "These take the layer as given, though r²SCAN+rVV10 doesn't show it to stay at 150 or 250 or 350 °C.", "cell": "1.54 nm², with 138 atoms in the slab and its layer, 2×2 k-points and a cutoff of 540 eV", "not_searched": ["No further reaction was searched, since in the learned potential the precursor reacts freely with the face itself.", "The products of scission of its Hf–Cl bond didn't keep their bonds as DFT relaxed them."], "whole_molecule": {"held_by": "bonding of its Hf to the face's Mo and bonding of its Cl to the face's Mo", "shortest_distances_Å": {"its Cl to the face's Mo": 2.61, "its Hf to the face's Mo": 2.68}, "height_of_its_Hf_above_the_undisturbed_layer's_highest_heavy_atom_Å": -2.9, "bader_charge_of_the_bound_molecule_e": -0.87, "binding_energy_eV": {"r²SCAN+rVV10": -2.78, "rev-vdW-DF2": -2.39, "optB88-vdW": -2.43, "spread": "0.39 eV (14%)"}, "vibrations": "estimated", "desorption": {"log10_prefactor_per_second_at_250_C": 17.1, "log10_rate_constant_per_second": {"r²SCAN+rVV10": [-14.8, -8.7, -4.5], "rev-vdW-DF2": [-10.1, -4.9, -1.4], "optB88-vdW": [-10.5, -5.2, -1.7], "spread": [4.7, 3.8, 3.1]}}}, "notes_on_the_results": {"doubts": ["The whole precursor binds more strongly once it has entered between the inhibitors, which is listed as a reaction."]}}, "SiO₂": {"note": "These take the layer as given, though r²SCAN+rVV10 doesn't show it to stay at 150 or 250 or 350 °C.", "whole_molecule": {"held_by": "bonding of its Hf to the face's O", "shortest_distances_Å": {"its Hf to the face's O": 2.23}, "height_of_its_Hf_above_the_undisturbed_layer's_highest_heavy_atom_Å": -2.6, "bader_charge_of_the_bound_molecule_e": -0.07, "binding_energy_eV": {"r²SCAN+rVV10": -1.26, "rev-vdW-DF2": -1.04, "optB88-vdW": -1.33, "HSE06-D3(BJ)": -1.35, "ωB97M-V": -1.37, "spread": "0.33 eV (26%)"}, "vibrations": "estimated", "desorption": {"log10_prefactor_per_second_at_250_C": 17.6, "log10_rate_constant_per_second": {"r²SCAN+rVV10": [2.3, 5.3, 7.2], "rev-vdW-DF2": [5.0, 7.5, 9.1], "optB88-vdW": [1.5, 4.6, 6.7], "HSE06-D3(BJ)": [1.3, 4.4, 6.5], "ωB97M-V": [1.0, 4.2, 6.3], "spread": [4.0, 3.3, 2.8]}}}, "fastest_reaction_by_r²SCAN+rVV10_at_250_C": {"equation": "O–H* + HfCl₄ → O–HfCl₃* + HCl", "doubts": ["Some of these results are doubtful; see the notes after them."], "sort": "exchange of its Cl with the face's O–H", "lengths_at_its_top_Å": {"O–H, parting": 1.35, "H–Cl, forming": 1.43, "Hf–O, forming": 2.03}, "reaction_energy_with_the_by_product_in_the_gas_eV": {"r²SCAN+rVV10": -0.79, "rev-vdW-DF2": -0.67, "optB88-vdW": -0.93, "HSE06-D3(BJ)": -0.94, "ωB97M-V": -0.95, "spread": "0.28 eV (35%)"}, "desorption_barrier_of_the_by_product_eV": {"r²SCAN+rVV10": 0.34, "rev-vdW-DF2": 0.3, "optB88-vdW": 0.36, "HSE06-D3(BJ)": 0.34, "ωB97M-V": 0.31, "spread": "0.06 eV (18%)"}, "vibrations": "calculated and from the clean face and estimated", "log10_prefactor_per_second_at_250_C": 13.1, "notes_on_the_results": {"doubts": ["Its saddle wasn't followed down to the reactants and the products."]}}, "other_reactions": [{"equation": "O–[C₅H₁₃O₂Si]* + HfCl₄ → O–HfCl₃* + [C₅H₁₃O₂Si]Cl, where the inhibitor's group is in square brackets", "doubts": ["Some of these results are doubtful; see the notes after them."], "r²SCAN+rVV10": {"reaction_energy_with_the_by_product_in_the_gas_eV": -0.08}, "notes_on_the_results": {"doubts": ["Its saddle wasn't followed down to the reactants and the products."]}}]}}, "comparison": {"about": "These are calculated steps on ideal slabs, and no forecast of whether or where a film grows, even where the methods agree. A rule that we built on such steps called 22 of 50 published cases of selective deposition rightly (44%), where always saying “no selectivity” gets 25. What follows comes from the same states as the rates above. The precursor's uptake is how often an empty site gains it for at least a second. Where the bound molecule stays that long, every collision is assumed to count, less any that a calculated saddle before that state turns back. Otherwise it's the collisions times the chance of its likeliest reaction that leaves its central atom there. It has a range where a product can fall back or carry that atom off, or where the whole molecule, if it ignored its neighbours, would fill most sites but leaves within a second, as the further step that uses that state up takes a second or no time. Where r²SCAN+rVV10 has a by-product leave within that second, its calculated exit is the further step, and gives no range. By our own criterion the inhibitor stays where a lone molecule takes the layer's form within 100 s at 100 Pa, and then can't return to the gas within a second. A form that loses an H to a metal, or an acidic one to a bare metallic nitride's N or a metal's adsorbed O (whose hop to the metal is assumed), stays instead unless it's over 0.2 eV uphill in free energy, with that H adsorbed or gone as H₂ at 0.1 Pa, and always where we lack the H's energy. The layer is then taken to be complete, unless heat removes one of its molecules, or takes one over the top of a scission on a metal (other than a β hydrogen's), within a second, which may only thin it, and the precursor then has no rate. Nor has it where a form that wouldn't last crosses such a top, or loses one of two fragments other than H, sooner than it returns to the gas. Otherwise, where no form stays the surface is taken to be clean, though a few molecules may still break there, and where only another form does, whose layer wasn't calculated, the precursor has no rate. A layer is full by our own cut-off on what a further molecule gains, and a missing molecule's site is as it was before the inhibitor came. Further bonds, cross-links and reactions of a molecule's leftover ligands are left out, and only a few sorts of loss were searched. A form that has given off a by-product is assumed not to return, though on a hydroxylated oxide it might, by taking a neighbouring OH's proton.", "the_inhibitor's_fate": {"Mo(110)": {"note": "These leave out a possible way of decomposing, which wasn't searched.", "r²SCAN+rVV10": ["thins or decomposes", "thins or decomposes", "thins or decomposes"], "rev-vdW-DF2": ["thins or decomposes", "thins or decomposes", "thins or decomposes"], "optB88-vdW": ["thins or decomposes", "thins or decomposes", "thins or decomposes"]}, "SiO₂": {"r²SCAN+rVV10": ["reacts too slowly to stay", "reacts too slowly to stay", "reacts too slowly to stay"], "rev-vdW-DF2": ["reacts too slowly to stay", "reacts too slowly to stay", "reacts too slowly to stay"], "optB88-vdW": ["reacts too slowly to stay", "stays", "stays"], "HSE06-D3(BJ)": ["reacts too slowly to stay", "reacts too slowly to stay", "reacts too slowly to stay"], "ωB97M-V": ["reacts too slowly to stay", "reacts too slowly to stay", "reacts too slowly to stay"]}}, "log10_of_the_precursor's_uptake_on_Mo(110)_over_that_on_SiO₂": {"without the inhibitor": {"r²SCAN+rVV10": [0.0, 0.0, 0.0], "rev-vdW-DF2": [0.1, 0.4, 1.0], "optB88-vdW": [0.0, 0.0, 0.1], "spread": [0.1, 0.4, 1.0]}}, "at_250_C": {"the inhibitor": "By r²SCAN+rVV10, on Mo(110) the inhibitor thins or decomposes, and on SiO₂ it reacts too slowly to stay. On Mo(110) heat breaks up a better-held molecule of the layer in very roughly 10^-5 s (C₅H₁₃O₂Si* → C₃H₇* + C₂H₆O₂Si*, +0.3 eV), though its fragments may rejoin. What that leaves can differ from the calculated gap. On Mo(110) the layer is of what a lone molecule went on to become (Si(nPr)(OMe)₃ → SiC₅H₁₃O₂* + CH₂O* + ½ H₂) after scission of one of its C–H bonds, which might not happen in a crowd. On SiO₂ the inhibitor would react in about 10^3.2 s, so a longer dose or a slightly lower barrier would leave some of it. By optB88-vdW, on SiO₂ it stays.", "without the inhibitor": "By r²SCAN+rVV10, on Mo(110) the precursor binds by 3.2 eV and stays, and is assumed to be taken up at every collision, which is an upper limit, as any barrier on its way in is left out. On SiO₂ the precursor is taken up by reacting (O–H* + HfCl₄ → O–HfCl₃* + HCl), at about 10^4 s⁻¹. Its calculated uptake is within tenfold on the two by all 3 methods. It's over 1 s⁻¹ on both by all 3 methods."}}}